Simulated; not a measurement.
{"formula": "Bi2O2Se", "space_group": "I4/mmm", "property": "relaxed structure and ground state", "method": {"name": "vdW-DF-cx", "program": "VASP 6.6.1", "in_general": "The crystal is relaxed with density functional theory in VASP, a plane-wave PAW code, using vdW-DF-cx, a nonlocal van der Waals functional, with spin. DFT starts from a learned potential's guess (PET-MAD or PET-OMat) where that lies near the starting structure, and from the starting structure too where the guess goes far. A few collinear magnetic orders are tried wherever a moment survives, and the relaxation keeps the starting symmetry unless such an order lowers it. All this is at 0 K, for perfectly ordered crystals, without zero-point energy, spin–orbit coupling or a Hubbard U. VASP gives the energies, forces and stresses, and our own optimiser moves the atoms and the cell, with the stress corrected for the finite cutoff.", "caveats": ["Spin–orbit coupling, which is left out, may narrow or close this gap. In our tests on 266 insulators with bismuth, pooled over methods from PBE and r²SCAN to hybrids and G₀W₀, it took 0.45 eV off the gap in the median, and up to 1.7."]}, "structure": {"cell": {"a": 3.885, "c": 12.174}, "sites": [["Bi", "4e", 0, 0, 0.3543], ["O", "4d", 0, 0.5, 0.25], ["Se", "2a", 0, 0, 0]], "relaxed_in": "vdW-DF-cx", "starting_structure": "a calculated one from the Materials Project", "before_relaxation": {"space_group": "I4/mmm", "cell": {"a": 3.891, "c": 12.249}, "sites": [["Bi", "4e", 0, 0, 0.3527], ["O", "4d", 0, 0.5, 0.25], ["Se", "2a", 0, 0, 0]]}}, "values": {"volume_Å3_per_atom": 18.37, "density_g_per_cm3": 9.56, "formation_energy_eV_per_atom": -1.06, "band_gap_eV": 0.46, "least_direct_gap_eV": 1.44, "magnetic_order": "none"}, "notes_on_the_results": {"notes": ["Relaxed Bi₂O₂Se: space group I4/mmm, 5 atoms in the primitive cell, 18.37 Å³ per atom, 9.56 g/cm³", "Neighbours: Bi has 4 O at 2.32 Å and 4 Se at 3.27 Å. O has 4 Bi at 2.32 Å. Se has 8 Bi at 3.27 Å. The shortest Bi–Bi distance is 3.55 Å.", "Formation energy: −1.060 eV per atom, from rhombohedral Bi (space group R-3m), O₂ molecules and trigonal Se (space group P3_121).", "Magnetism: no moments survive from a start with parallel spins.", "Band gap (vdW-DF-cx): 0.46 eV, indirect, from a point near k = (0.52, 0, 0.12) to Γ. The least direct gap is 1.44 eV, at Γ. Spin–orbit coupling, which is left out, may narrow or close this gap. In our tests on 266 insulators with bismuth, pooled over methods from PBE and r²SCAN to hybrids and G₀W₀, it took 0.45 eV off the gap in the median, and up to 1.7. Here k is in the reciprocal axes of the conventional cell."]}, "run_times": {"this_calculation": ["VASP, vdW-DF-cx single point (5 atoms, 75 k-points, spin-polarised, light settings): 30 s on 16 vCPUs (AMD EPYC).", "The learned potential PET-OMat, finite-difference Hessian to precondition DFT's relaxation, 2 runs (5 atoms): 7 to 8 s each on 4 vCPUs (AMD EPYC).", "VASP, vdW-DF-cx relaxation, 2 runs (5 atoms, 3 steps): 53 s (100 k-points) and 90 s (243 k-points) on 16 vCPUs.", "VASP, vdW-DF-cx single point with band energies (5 atoms, 243 k-points, bands at 158 k-points): 46 s on 16 vCPUs (AMD EPYC).", "Together these used 59 vCPU-minutes."]}}